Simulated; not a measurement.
{"formula": "InAlP2", "space_group": "P-4m2", "property": "a dopant's or impurity's charge states, levels and formation energy", "of": {"defect": "Sb on In's site"}, "series": ["Guests on In's site in InAlP2 (P-4m2)", "Sb on In's site in different crystals"], "results": {"r²SCAN": {"method": {"name": "r²SCAN supercell at one k-point, searched from several starting structures in PBEsol, corrected for its size, and set against HSE06's band edges, with the energies of the states that are stable or nearly so from a larger supercell of 96 atoms", "program": "VASP 6.6.1 for the supercells and the alignment of the band edges, and our DFT code for the host's permittivities, gap in HSE06 and competing phases, with our own scripts for the search, the relaxations and the size correction", "known_error": "As it's run here, against 16 measured levels of s and p elements on a site (12 in Si or Ge), this method was 0.09 eV off on average, or 7% of the gap (34% at worst), where guessing mid-gap is 31% off. That passed our mark. It gave no value for 2 more. The tests of the method as it's run here weren't blind: the calculation, and our rules for which values count, were refined after results on those cases had been seen, though nothing was fitted to them. Formation energies were checked only for 8 interstitial 3d metals in Si, and were 0.43 eV (16%) from measured ones on average, and mostly too low.", "formation_energies": "They are VASP's, all raised by 0.01 eV, which is our DFT code's difference from it on single points at a charge of +1, each with its own elements. That is because VASP's PAW files here are lighter."}, "values": {"host_band_gap_in_HSE06_eV": 2.27, "stable_charges": [2, 1, 0, -1], "transition_levels": [{"charges": "+2/+1", "above_valence_band_eV": 0.9, "below_conduction_band_eV": 1.37}, {"charges": "+1/0", "above_valence_band_eV": 1.34, "below_conduction_band_eV": 0.93}, {"charges": "0/-1", "above_valence_band_eV": 2.15, "below_conduction_band_eV": 0.12}], "formation_energy_with_fermi_level_at_valence_band_top_eV": {"+2": -0.43, "+1": 0.47, "0": 1.81, "-1": 3.96, "-2": 6.31}, "formation_energy_with_fermi_level_in_mid_gap_eV": 1.61, "growth_for_these_energies": {"favours_the_defect": "most", "chemical_potentials_from_elements_at_0_K_eV": {"Sb": 0.0, "In": -0.76}, "in_equilibrium_with": ["the phases into which the crystal would decompose, in its place", "elemental P", "elemental Sb", "solid InP from the Materials Project"]}, "unpaired_electrons": {"+2": 0, "+1": 1, "0": 0, "-1": 1}, "capture_of_a_carrier": {"charge_before": 0, "captures": "hole", "zero_phonon_line_eV": 1.34, "relaxation_energy_eV": 0.23, "mean_phonon_energy_meV": 36, "huang_rhys_factor": 6.3, "classical_barrier_to_nonradiative_capture_eV": 1.36, "emission_peak_if_radiative_eV": 1.11, "emission_width_at_300_K_eV": 0.27}}, "bader_charges": {"method": "Bader's partition of r²SCAN's density in our DFT code, on VASP's structures and spins, in units of e. They are usually much smaller than formal charges.", "by_the_cell's_charge": {"+2": {"guest": 0.87, "atom_that_it_replaces": 0.97, "nearest_neighbours": [{"element": "P", "count": 4, "mean_charge": -1.29, "in_the_perfect_crystal": -1.59}]}, "+1": {"guest": 0.79, "atom_that_it_replaces": 0.97, "nearest_neighbours": [{"element": "P", "count": 4, "mean_charge": -1.41, "in_the_perfect_crystal": -1.59}]}, "0": {"guest": 0.75, "atom_that_it_replaces": 0.97, "nearest_neighbours": [{"element": "P", "count": 4, "mean_charge": -1.53, "in_the_perfect_crystal": -1.59}]}, "−1": {"guest": 0.5, "atom_that_it_replaces": 0.97, "nearest_neighbours": [{"element": "P", "count": 4, "mean_charge": -1.59, "in_the_perfect_crystal": -1.59}]}}}, "second_code": {"method": "Our DFT code repeated the stable states in r²SCAN as single points on VASP's structures and spins, with its own PAW files and its own energies of the elements. It then searched each for a lower electronic state, with the spin free and the atoms held. The structures, the band edges, any change in a larger supercell and any hydrogen-like estimate are taken from the first calculation, so those aren't checked.", "levels_above_valence_band": {"(+2/+1)": {"VASP_eV": 0.9, "dft_eV": 0.93, "difference_as_percent_of_the_gap": 1.3}, "(+1/0)": {"VASP_eV": 1.34, "dft_eV": 1.35, "difference_as_percent_of_the_gap": 0.4}, "(0/−1)": {"VASP_eV": 2.15, "dft_eV": 2.14, "difference_as_percent_of_the_gap": -0.4}}, "formation_energy_from_the_elements_in_mid_gap": {"VASP_eV": 2.36, "dft_eV": 2.36, "difference_as_percent": 0.3}, "search_by_charge": {"+2": "It found no state more than 0.05 eV lower.", "+1": "It found no state more than 0.05 eV lower.", "0": "It found no state more than 0.05 eV lower.", "−1": "It found no state more than 0.05 eV lower."}}, "g0w0": {"method": "Our DFT code ran G₀W₀ from r²SCAN, without spin–orbit coupling, on the host's own cell, with a k-mesh of 4×4×3, and on the defect's closed shells, with the supercell's 48 sites and one k-point. A closed shell's quasiparticle gives the level with the atoms held, and our own code corrects that for the cell's size, taking its charge as a point. VASP's energy of the relaxation that follows is added where an electron leaves, and subtracted where one arrives. A level that takes several electrons at once is the mean of its steps. These levels weren't converged in the cell's size or checked against measurements, and a d or f level can depend strongly on the functional from which G₀W₀ starts.", "host's_gap_eV": 2.49, "levels": {"(+2/+1)": {"r²SCAN's_level_as_percent_of_HSE06's_gap": 40, "G₀W₀'s_level_above_its_valence_band_eV": 1.01, "as_percent_of_its_gap": 41, "steps": [{"from_charge": 2, "to_charge": 1, "G₀W₀'s_level_with_the_atoms_held_eV": 1.25, "r²SCAN's_relaxation_energy_eV": 0.27, "change_in_a_larger_supercell_eV": 0.03}]}, "(+1/0)": {"r²SCAN's_level_as_percent_of_HSE06's_gap": 59, "G₀W₀'s_level_above_its_valence_band_eV": 1.45, "as_percent_of_its_gap": 58, "steps": [{"from_charge": 0, "to_charge": 1, "G₀W₀'s_level_with_the_atoms_held_eV": 1.21, "r²SCAN's_relaxation_energy_eV": 0.23, "change_in_a_larger_supercell_eV": 0.01}]}}}}, "HSE06": {"method": {"name": "HSE06 supercell at one k-point, with the atoms relaxed from where r²SCAN left them after a search in PBEsol, and corrected for its size, with r²SCAN's changes of energy in a larger supercell of 96 atoms", "program": "Our DFT code, after the semilocal runs in VASP 6.6.1, with our own scripts for the search, the relaxations and the size correction", "known_error": "As it's run here, against 18 measured levels of s and p elements on a site (13 in Si or Ge), this method was 0.08 eV off on average, or 9% of the gap (36% at worst), and mostly too high, where guessing mid-gap is 32% off. That passed our mark. The tests of the method as it's run here weren't blind: the calculation, and our rules for which values count, were refined after results on those cases had been seen, though nothing was fitted to them."}, "values": {"host_band_gap_eV": 2.27, "stable_charges": [2, 1, 0, -1], "transition_levels": [{"charges": "+2/+1", "above_valence_band_eV": 0.99, "below_conduction_band_eV": 1.27}, {"charges": "+1/0", "above_valence_band_eV": 1.36, "below_conduction_band_eV": 0.91}, {"charges": "0/-1", "above_valence_band_eV": 2.11, "below_conduction_band_eV": 0.15}], "capture_of_a_carrier": {"charge_before": 2, "captures": "electron", "zero_phonon_line_eV": 1.27, "relaxation_energy_eV": 0.29, "mean_phonon_energy_meV": 38, "huang_rhys_factor": 7.7, "classical_barrier_to_nonradiative_capture_eV": 0.81, "emission_peak_if_radiative_eV": 0.98, "emission_width_at_300_K_eV": 0.32}}}, "DD-RSH-CAM": {"method": {"name": "DD-RSH-CAM supercell at one k-point, with the atoms relaxed from where r²SCAN left them after a search in PBEsol, and corrected for its size, with r²SCAN's changes of energy in a larger supercell of 96 atoms", "program": "Our DFT code, after the semilocal runs in VASP 6.6.1, with our own scripts for the search, the relaxations and the size correction", "known_error": "As it's run here, against 16 measured levels of s and p elements on a site (13 in Si or Ge), this method was 0.10 eV off on average, or 10% of the gap (42% at worst), and mostly too high, where guessing mid-gap is 31% off. That passed our mark. It gave no value for 2 more. The tests of the method as it's run here weren't blind: the calculation, and our rules for which values count, were refined after results on those cases had been seen, though nothing was fitted to them."}, "values": {"host_band_gap_eV": 2.38, "stable_charges": [2, 1, 0, -1, -2], "transition_levels": [{"charges": "+2/+1", "above_valence_band_eV": 1.09, "below_conduction_band_eV": 1.28}, {"charges": "+1/0", "above_valence_band_eV": 1.45, "below_conduction_band_eV": 0.92}, {"charges": "0/-1", "above_valence_band_eV": 2.16, "below_conduction_band_eV": 0.21}, {"charges": "-1/-2", "above_valence_band_eV": 2.37, "below_conduction_band_eV": 0.01}]}}}, "formation_energy_from_the_elements_in_mid_gap": {"about": "The guest comes from its element at 0 K, and any atom that it replaces returns to its own, so no compound limits their chemical potentials. The Fermi level is in the middle of HSE06's gap, and each method has its own lowest charge there. The elements have r²SCAN's structures and magnetic orders in each method, but for weak moments and moves worth under 0.05 eV, and any change that r²SCAN found in a larger supercell is added in each. Unless it's noted otherwise, the r²SCAN and rev-vdW-DF2 values are VASP's, shifted by our DFT code's difference from it on single points in r²SCAN. The HSE06 value comes from the same code and supercells as its levels, with no dispersion forces. The rev-vdW-DF2 value comes from single points in VASP on r²SCAN's structures and spins, at each charge within 0.5 eV of the lowest in r²SCAN. HSE06's and rev-vdW-DF2's formation energies haven't been checked against measurements.", "r²SCAN": {"program": "VASP, shifted towards our DFT code", "charge": 1, "energy_eV": 2.36}, "HSE06": {"program": "our DFT code", "charge": 1, "energy_eV": 2.35, "by_charge_with_fermi_level_at_valence_band_top_eV": {"+2": 0.22, "+1": 1.22, "0": 2.57, "−1": 4.69}}, "rev-vdW-DF2": {"program": "VASP, shifted towards our DFT code", "charge": 1, "energy_eV": 2.05}, "agreement": {"on_the_sign": "they agree", "spread_eV": 0.31, "spread_as_percent_of_the_mean_size": 14}}, "explaining_quantities": {"about": "These are for the first supercell, and the charges that came out stable, except those whose energy is only an estimate. Each functional relaxes from the last one's structure, and stops once it's predicted to gain under 8 meV more (16 in r²SCAN, after its first step), so distances may be a few hundredths of an Å off its own minimum, or still the last one's. One k-point can split bonds that should be equal, by as much as 6% for a soft centre in a narrow gap, and so a splitting of that size doesn't show a real distortion. A guest's move off its site may be false too. Orbitals are Kohn–Sham ones at the supercell's one k-point, which misses the band edges, and count from that functional's own valence-band top with no correction for the cell's charge, so they aren't transition levels. The nearest atoms needn't all be bonded.", "host_band_edges_on_r²SCAN's_structure_with_the_mean_potentials_aligned": {"r²SCAN": {"valence_band_top_eV": 0.0, "conduction_band_bottom_eV": 1.92}, "HSE06": {"valence_band_top_eV": -0.27, "conduction_band_bottom_eV": 2.0}}, "host_static_permittivity_in_r²SCAN_principal_values": [10.9, 10.9, 11.0], "r²SCAN": {"moments_and_shares": "within VASP's atomic spheres", "nearest_atoms_of_the_replaced_atom_Å": {"P": [2.54, 2.54, 2.54, 2.54]}, "by_charge": {"+2": {"nearest_atoms_Å": {"P": [2.52, 2.52, 2.52, 2.53]}, "guest_off_its_site_Å": 0.0, "largest_move_of_a_host_atom_Å": 0.09, "the_cell's_moment_μB": 0, "highest_filled_orbital": {"eV": -0.47, "percent_on_the_guest": 0}, "lowest_empty_orbital": {"eV": 1.17, "percent_on_the_guest": 27}}, "+1": {"nearest_atoms_Å": {"P": [2.61, 2.61, 2.62, 2.62]}, "guest_off_its_site_Å": 0.01, "largest_move_of_a_host_atom_Å": 0.09, "the_cell's_moment_μB": 1, "moment_on_the_guest_μB": 0.09, "highest_filled_orbital": {"eV": 0.87, "percent_on_the_guest": 25}, "lowest_empty_orbital": {"eV": 1.31, "percent_on_the_guest": 25}}, "0": {"nearest_atoms_Å": {"P": [2.68, 2.69, 2.69, 2.7]}, "guest_off_its_site_Å": 0.04, "largest_move_of_a_host_atom_Å": 0.18, "the_cell's_moment_μB": 0, "highest_filled_orbital": {"eV": 1.08, "percent_on_the_guest": 23}, "lowest_empty_orbital": {"eV": 2.09, "percent_on_the_guest": 9}}, "-1": {"nearest_atoms_Å": {"P": [2.6, 2.61, 2.74, 3.02]}, "guest_off_its_site_Å": 0.7, "largest_move_of_a_host_atom_Å": 0.34, "the_cell's_moment_μB": 1, "moment_on_the_guest_μB": 0.2, "highest_filled_orbital": {"eV": 1.38, "percent_on_the_guest": 38}, "lowest_empty_orbital": {"eV": 1.87, "percent_on_the_guest": 34}}}}, "HSE06": {"moments_and_shares": "Hirshfeld's and Voronoi's, in our DFT code", "nearest_atoms_of_the_replaced_atom_Å": {"P": [2.54, 2.54, 2.54, 2.54]}, "by_charge": {"+2": {"nearest_atoms_Å": {"P": [2.5, 2.51, 2.51, 2.51]}, "guest_off_its_site_Å": 0.02, "largest_move_of_a_host_atom_Å": 0.09, "the_cell's_moment_μB": 0, "highest_filled_orbital": {"eV": -0.5, "percent_on_the_guest": 0}, "lowest_empty_orbital": {"eV": 1.74, "percent_on_the_guest": 15}}, "+1": {"nearest_atoms_Å": {"P": [2.59, 2.59, 2.59, 2.59]}, "guest_off_its_site_Å": 0.01, "largest_move_of_a_host_atom_Å": 0.06, "the_cell's_moment_μB": 1, "moment_on_the_guest_μB": 0.11, "highest_filled_orbital": {"eV": 1.08, "percent_on_the_guest": 15}, "lowest_empty_orbital": {"eV": 1.79, "percent_on_the_guest": 14}}, "0": {"nearest_atoms_Å": {"P": [2.65, 2.66, 2.66, 2.67]}, "guest_off_its_site_Å": 0.03, "largest_move_of_a_host_atom_Å": 0.15, "the_cell's_moment_μB": 0, "highest_filled_orbital": {"eV": 1.22, "percent_on_the_guest": 14}, "lowest_empty_orbital": {"eV": 2.47, "percent_on_the_guest": 6}}, "-1": {"nearest_atoms_Å": {"P": [2.58, 2.59, 2.73, 3.0]}, "guest_off_its_site_Å": 0.71, "largest_move_of_a_host_atom_Å": 0.33, "the_cell's_moment_μB": 1, "moment_on_the_guest_μB": 0.34, "highest_filled_orbital": {"eV": 1.45, "percent_on_the_guest": 27}, "lowest_empty_orbital": {"eV": 2.22, "percent_on_the_guest": 24}}}}, "DD-RSH-CAM": {"moments_and_shares": "Hirshfeld's and Voronoi's, in our DFT code", "nearest_atoms_of_the_replaced_atom_Å": {"P": [2.54, 2.54, 2.54, 2.54]}, "by_charge": {"+2": {"nearest_atoms_Å": {"P": [2.5, 2.5, 2.5, 2.5]}, "guest_off_its_site_Å": 0.02, "largest_move_of_a_host_atom_Å": 0.09, "the_cell's_moment_μB": 0, "highest_filled_orbital": {"eV": -0.49, "percent_on_the_guest": 0}, "lowest_empty_orbital": {"eV": 1.91, "percent_on_the_guest": 14}}, "+1": {"nearest_atoms_Å": {"P": [2.58, 2.58, 2.59, 2.59]}, "guest_off_its_site_Å": 0.01, "largest_move_of_a_host_atom_Å": 0.06, "the_cell's_moment_μB": 1, "moment_on_the_guest_μB": 0.12, "highest_filled_orbital": {"eV": 1.1, "percent_on_the_guest": 14}, "lowest_empty_orbital": {"eV": 1.97, "percent_on_the_guest": 14}}, "0": {"nearest_atoms_Å": {"P": [2.64, 2.65, 2.65, 2.67]}, "guest_off_its_site_Å": 0.03, "largest_move_of_a_host_atom_Å": 0.14, "the_cell's_moment_μB": 0, "highest_filled_orbital": {"eV": 1.24, "percent_on_the_guest": 14}, "lowest_empty_orbital": {"eV": 2.6, "percent_on_the_guest": 6}}, "-1": {"nearest_atoms_Å": {"P": [2.57, 2.59, 2.72, 2.98]}, "guest_off_its_site_Å": 0.72, "largest_move_of_a_host_atom_Å": 0.32, "the_cell's_moment_μB": 1, "moment_on_the_guest_μB": 0.32, "highest_filled_orbital": {"eV": 1.46, "percent_on_the_guest": 26}, "lowest_empty_orbital": {"eV": 2.35, "percent_on_the_guest": 22}}, "-2": {"nearest_atoms_Å": {"P": [2.57, 2.58, 2.78, 3.13]}, "guest_off_its_site_Å": 0.83, "largest_move_of_a_host_atom_Å": 0.36, "the_cell's_moment_μB": 0, "highest_filled_orbital": {"eV": 1.69, "percent_on_the_guest": 25}, "lowest_empty_orbital": {"eV": 2.83, "percent_on_the_guest": 5}}}}}, "structure": {"host": {"relaxed_in": "r²SCAN", "relaxed_by": "our DFT code", "cell": {"a": 4.016, "c": 5.694}, "sites": [["In", "1a", 0, 0, 0], ["Al", "1c", 0.5, 0.5, 0.5], ["P", "2g", 0, 0.5, 0.2724]], "starting_structure": "a calculated one, made by putting other elements into a structure from the Materials Project or the Crystallography Open Database and relaxing it with the learned potential PET-OMat"}, "defect_in_r²SCAN": {"supercell_vectors_Å": [[-4.016, -8.033, -5.694], [4.016, -8.033, 5.694], [-8.033, 4.016, 5.694]], "the_16_nearest_atoms_from_the_guest_by_charge_Å": {"+2": [["P", -0.01, -2.01, 1.52], ["P", 2.01, 0.0, -1.52], ["P", -0.02, 2.01, 1.53], ["P", -2.02, 0.0, -1.52], ["Al", 2.05, 1.97, 2.85], ["Al", 1.97, -2.06, -2.85], ["Al", 2.06, -1.97, 2.86], ["Al", 1.99, 2.07, -2.85], ["Al", -1.98, 2.07, -2.86], ["Al", -1.99, -2.06, -2.87], ["Al", -2.06, -1.99, 2.86], ["Al", -2.07, 1.98, 2.87], ["In", 4.07, -0.01, 0.05], ["In", -4.08, 0.01, 0.06], ["In", 0.0, -4.08, -0.05], ["In", 0.01, 4.08, -0.04]], "+1": [["P", -0.03, -2.08, 1.58], ["P", 2.06, 0.0, -1.61], ["P", -2.07, -0.01, -1.6], ["P", -0.03, 2.08, 1.59], ["In", 4.03, 0.0, 0.03], ["Al", 2.02, 2.0, 2.86], ["Al", 2.03, -2.01, 2.86], ["Al", 1.98, -2.05, -2.88], ["Al", 2.0, 2.04, -2.88], ["In", -0.01, 4.06, -0.03], ["Al", -2.01, 2.04, -2.88], ["In", -0.01, -4.06, -0.03], ["In", -4.06, -0.01, 0.02], ["Al", -2.01, -2.05, -2.88], ["Al", -2.06, 2.0, 2.87], ["Al", -2.06, -2.02, 2.87]], "0": [["P", -0.05, -2.12, 1.64], ["P", -2.11, -0.03, -1.66], ["P", 2.09, -0.03, -1.7], ["P", -0.05, 2.12, 1.67], ["In", 3.98, 0.0, 0.0], ["In", -0.03, 4.01, -0.01], ["In", -0.02, -4.03, -0.01], ["Al", 1.98, 2.02, 2.88], ["Al", 1.98, -2.04, 2.87], ["In", -4.05, -0.04, -0.03], ["Al", 1.99, 2.01, -2.91], ["Al", -2.04, 2.0, -2.89], ["Al", -2.07, 2.01, 2.88], ["Al", 1.99, -2.05, -2.91], ["Al", -2.04, -2.04, -2.89], ["Al", -2.07, -2.04, 2.87]], "-1": [["P", -2.14, -0.66, -1.32], ["P", 2.14, -0.7, -1.32], ["P", -0.03, 1.6, 2.22], ["P", -0.01, -2.38, 1.85], ["In", -0.05, 3.38, 0.4], ["Al", 1.99, 1.37, -2.48], ["Al", -2.04, 1.41, -2.48], ["P", -0.03, 1.38, -3.76], ["In", 3.97, -0.61, 0.44], ["P", 1.97, 3.37, -1.16], ["In", -4.02, -0.64, 0.37], ["Al", 2.0, 1.45, 3.34], ["P", -2.04, 3.42, -1.19], ["Al", -2.06, 1.46, 3.33], ["Al", -2.04, -2.67, -2.52], ["Al", 2.03, -2.71, -2.53]]}}}, "notes": {"on all the methods": ["Charges from +2 to −2 were calculated, in a supercell of 48 atoms whose images lie 10.6 Å apart. There, at one mean-value k-point, away from Γ, VASP relaxed 60 defect structures with PBEsol, and then, with r²SCAN, the best at each charge that the defect held. A relaxation stops, often at its first step in the second functional, once it is predicted to gain under 4 meV more in the first or 8 meV in the second (16 after its first step), and that gain is counted. One that runs out of steps may have up to 50 meV left. The size correction (after Kumagai and Oba) uses a static permittivity of 10.9 to 11.0 by axis. Of the structures in PBEsol, 36 began from random distortions, at charges of +2, +1, 0, −1 and −2. Where PBEsol left other forms near the best there, the lowest few were relaxed in r²SCAN too. Last, five in PBEsol began from the best structure of a nearby charge. That stage found no clearly lower state that is counted.", "Only the nearest neighbours are listed, so longer bonds may be left out.", "Every value leaves out spin–orbit coupling, which in r²SCAN narrows the host's gap by 0.05 eV (3%).", "The host was relaxed with its symmetry kept. On a coarser k-mesh that both codes took, VASP's gap with the supercell's PAW files differs from our DFT code's in HSE06 by +0.003 eV (+0.1%), and in DD-RSH-CAM by +0.011 eV (+0.5%).", "DD-RSH-CAM's share of exact exchange comes from the electronic permittivity in r²SCAN, and wasn't made self-consistent. Fitted to the screening in the random-phase approximation on r²SCAN's bands, its inverse range is 1.22 Å⁻¹.", "The search can still miss a lower structure. In 91 settled defects of a random sample, twelve further random starting structures at each charge that they held lowered the least energy at some Fermi level by over 0.1 eV in 11, in r²SCAN's first supercell. The median of those falls was 0.4 eV (17% of the gap), and the largest 1.9 eV. Counting unstable charges too, 27 of 424 states fell by over 0.1 eV. This record's values include no such further random structures.", "To scale any error here, 0.1 eV is 4.4% of this crystal's gap in HSE06. The tests and other runs of ours that the methods' notes cite mostly used earlier builds of the programs."], "on r²SCAN": ["Aligned by the mean electrostatic potential, HSE06's valence-band top lies 0.27 eV below r²SCAN's, and its conduction-band bottom 0.08 eV above r²SCAN's, whose gap is 1.92 eV with the supercell's settings. Unless it is said below, a deep level stays put while those edges move, so its depth changes by that edge's shift.", "With r²SCAN, VASP also relaxed the states that are stable or nearly so in a larger supercell, of 96 atoms whose images lie 13.9 Å apart, and corrected them likewise. That changed their energies by −0.05 eV at +2, −0.03 eV at +1, −0.02 eV at 0, −0.06 eV at −1 and −0.12 eV at −2. The results include those changes, while the structures and the relaxation that follows a capture are the first cell's. Any other charge takes the change of the nearest one that was repeated. Counting from the valence-band top, the first cell alone gave (+2/+1) at 0.88 eV; (+1/0) at 1.33 eV; (0/−1) at 2.19 eV.", "At a charge of +2, it has 4 P at 2.52 Å, where In had 4 P at 2.54 Å. At a charge of +1, with one unpaired electron and 86% of the atoms' spin on four P and one Sb, it has 4 P at 2.62 Å, where In had 4 P at 2.54 Å. At a charge of 0, it has 4 P at 2.69 Å, where In had 4 P at 2.54 Å. At a charge of −1, with one unpaired electron and 68% of the atoms' spin on one Sb and one P, it has 4 P at 2.60 to 3.02 Å, where In had 4 P at 2.54 Å, and lies 0.7 Å off the site.", "These energies put the crystal 14 meV per atom above its competing phases of other formulas, which is within the functional's error, so it is taken as level with them, which narrows the chemical potentials' range or fixes them.", "At a charge of 0 the defect can capture a hole from the valence-band top, which frees 1.34 eV. The atoms then move, by 1.6 amu^½ Å in mass-weighted distance, and give 0.23 eV to phonons, so the emission peaks at 1.11 eV. Of that relaxation, 0.05 eV is the correction for the cell's size, mostly for the ions' polarisation beyond it. The motion and its forces are only those within the cell. By the forces that set off that motion, the phonons' mean energy is 36 meV, and so the Huang–Rhys factor is 6.3. That makes the band 0.21 eV wide at half its height in the cold, and 0.27 eV at 300 K. The two states' parabolas cross 1.4 eV up, which is the classical barrier to capture without light. Any error in HSE06's gap passes into these energies. Stiff modes rule the phonons' mean energy, so the Huang–Rhys factor is a lower bound. In our tests of an earlier version of this method in GaN, emission peaks were 0.15 to 0.9 eV too low, or 4 to 26% of its gap.", "With the Fermi level less than 0.21 eV above the valence-band top its energy is below zero, so it would form until it had pushed the Fermi level back.", "The chemical potentials rest on energies at 0 K in r²SCAN, by our DFT code, of the elements, the host and any competing phases, each relaxed within its symmetry and searched for lower magnetic states in small cells. Those phases were picked from lists of known and predicted crystals by earlier calculations and learned potentials' estimates, so one may have been missed. Unmeasured cells that seem to be only the host with a little of the guest weren't counted."], "on HSE06": ["Our DFT code then relaxed the perfect cell and five of the defect's structures in HSE06, on the same lattice. The perfect cell's atoms hardly moved. The valence-band top and the gap of 2.27 eV are HSE06's by our DFT code for the crystal's own cell, whose atoms were relaxed likewise, but on a k-mesh and with its symmetry kept. That hardly changed the gap.", "At each structure's end our DFT code searched for a lower electronic state, with the net spin free. The atoms were held in that search, so it can miss a state that is lower only once they have moved. For the states that count it found none more than 0.03 eV lower.", "With r²SCAN, VASP also relaxed the states that are stable or nearly so in a larger supercell, of 96 atoms whose images lie 13.9 Å apart, and corrected them likewise. That changed their energies by −0.05 eV at +2, −0.03 eV at +1, −0.02 eV at 0, −0.06 eV at −1 and −0.12 eV at −2. HSE06 wasn't run in that cell, and its energies at those charges are given the same changes. Any other charge takes the change of the nearest one that was repeated.", "As the Fermi level rises through the gap, the defect's charge goes from +2 to +1, then 0, then −1. (+2/+1) lies 0.99 eV above the valence-band top and 1.27 eV below the conduction-band bottom. (+1/0) lies 1.36 eV above the valence-band top and 0.91 eV below the conduction-band bottom. (0/−1) lies 2.11 eV above the valence-band top and 0.15 eV below the conduction-band bottom.", "Counting from the valence-band top, the study from r²SCAN's energies, in the same gap, has (+2/+1) at 0.90 eV; (+1/0) at 1.34 eV; (0/−1) at 2.15 eV.", "At a charge of +2, it has 4 P at 2.51 Å, where In had 4 P at 2.54 Å. At a charge of +1, with one unpaired electron and 70% of the atoms' spin on four P and one Sb, it has 4 P at 2.59 Å, where In had 4 P at 2.54 Å. At a charge of 0, it has 4 P at 2.66 Å, where In had 4 P at 2.54 Å. At a charge of −1, with one unpaired electron and 48% of the atoms' spin on one Sb and one P, it has 4 P at 2.58 to 3.00 Å, where In had 4 P at 2.54 Å, and lies 0.7 Å off the site.", "The defect's own relaxation in HSE06 gained 0.01 eV at +2, 0.01 eV at +1, 0.01 eV at 0, 0.01 eV at −1 and 0.02 eV at −2.", "At a charge of +2 the defect can capture an electron from the conduction-band bottom, which frees 1.27 eV. The atoms then move, by 1.8 amu^½ Å in mass-weighted distance, and give 0.29 eV to phonons, so the emission peaks at 0.98 eV. Of that relaxation, 0.05 eV is the correction for the cell's size, mostly for the ions' polarisation beyond it. The motion and its forces are only those within the cell. By the forces that set off that motion, the phonons' mean energy is 38 meV, and so the Huang–Rhys factor is 7.7. That makes the band 0.25 eV wide at half its height in the cold, and 0.32 eV at 300 K. The two states' parabolas cross 0.81 eV up, which is the classical barrier to capture without light. Any error in HSE06's gap passes into these energies. Stiff modes rule the phonons' mean energy, so the Huang–Rhys factor is a lower bound. This hybrid's light, as it's calculated here, wasn't checked against measurement."], "on DD-RSH-CAM": ["Our DFT code then relaxed the perfect cell and five of the defect's structures in DD-RSH-CAM, on the same lattice. The perfect cell's atoms moved by up to 0.01 Å, which gained 0.00 eV, and the defect's structures were given the same moves beforehand. The valence-band top and the gap of 2.38 eV are DD-RSH-CAM's by our DFT code for the crystal's own cell, whose atoms were relaxed likewise, but on a k-mesh and with its symmetry kept. That hardly changed the gap. DD-RSH-CAM's share of exact exchange falls from 100% at short range to 12% at long range, which is the inverse of the crystal's electronic permittivity, and is half way between at 0.4 Å.", "At each structure's end our DFT code searched for a lower electronic state, with the net spin free. The atoms were held in that search, so it can miss a state that is lower only once they have moved. For the states that count it found none more than 0.03 eV lower.", "With r²SCAN, VASP also relaxed the states that are stable or nearly so in a larger supercell, of 96 atoms whose images lie 13.9 Å apart, and corrected them likewise. That changed their energies by −0.05 eV at +2, −0.03 eV at +1, −0.02 eV at 0, −0.06 eV at −1 and −0.12 eV at −2. DD-RSH-CAM wasn't run in that cell, and its energies at those charges are given the same changes. Any other charge takes the change of the nearest one that was repeated.", "Counting from the valence-band top, the study from r²SCAN's energies, in HSE06's gap of 2.3 eV, has (+2/+1) at 0.90 eV; (+1/0) at 1.34 eV; (0/−1) at 2.15 eV. That puts (+2/+1) 1.37 eV, (+1/0) 0.93 eV and (0/−1) 0.12 eV below HSE06's conduction-band bottom.", "At a charge of +2, it has 4 P at 2.50 Å, where In had 4 P at 2.54 Å. At a charge of +1, with one unpaired electron and 69% of the atoms' spin on four P and one Sb, it has 4 P at 2.58 Å, where In had 4 P at 2.54 Å. At a charge of 0, it has 4 P at 2.65 Å, where In had 4 P at 2.54 Å. At a charge of −1, with one unpaired electron and 45% of the atoms' spin on one Sb and one P, it has 4 P at 2.57 to 2.98 Å, where In had 4 P at 2.54 Å, and lies 0.7 Å off the site. At a charge of −2, it has 4 P at 2.57 to 3.13 Å, where In had 4 P at 2.54 Å, and lies 0.8 Å off the site.", "The defect's own relaxation in DD-RSH-CAM gained 0.01 eV at +2, 0.01 eV at +1, 0.01 eV at 0, 0.02 eV at −1 and 0.01 eV at −2.", "The atoms then move, by 1.8 amu^½ Å in mass-weighted distance, and give 0.29 eV to phonons, so the emission peaks at 0.99 eV. Of that relaxation, 0.05 eV is the correction for the cell's size, mostly for the ions' polarisation beyond it. The motion and its forces are only those within the cell. By the forces that set off that motion, the phonons' mean energy is 37 meV, and so the Huang–Rhys factor is 7.7. That makes the band 0.24 eV wide at half its height in the cold, and 0.31 eV at 300 K. The two states' parabolas cross 0.86 eV up, which is the classical barrier to capture without light. Any error in DD-RSH-CAM's gap passes into these energies. Stiff modes rule the phonons' mean energy, so the Huang–Rhys factor is a lower bound. This hybrid's light, as it's calculated here, wasn't checked against measurement.", "That near the conduction-band bottom, and at so high a charge, (−1/−2) may not lie in the gap at all, given the error of the correction for the cell's size.", "The charge −1 is stable by only 0.10 eV, which is within this method's error, so it may not be stable at all."]}, "run_times": ["HSE06 single point, with a search for lower states, in our DFT code, 2 runs (48 atoms): 66 to 106 s each on 8 vCPUs (AMD EPYC).", "HSE06 relaxation, with a search for lower states, in our DFT code, 6 runs (48 atoms): 31 to 518 s each on 8 vCPUs (AMD EPYC, Intel Xeon).", "HSE06 band edges of the host in our DFT code (4 atoms): 3 s on 16 vCPUs (AMD EPYC).", "HSE06 relaxation of the host's own cell in our DFT code (4 atoms): 10 s on 8 vCPUs (Intel Xeon).", "HSE06 band edges of the host in our DFT code (4 atoms): 5 s on 8 vCPUs (AMD EPYC).", "DD-RSH-CAM single point, with a search for lower states, in our DFT code, 2 runs (48 atoms): 85 to 169 s each on 8 vCPUs (AMD EPYC).", "DD-RSH-CAM relaxation, with a search for lower states, in our DFT code, 6 runs (48 atoms): 56 to 642 s each on 8 vCPUs (AMD EPYC, Intel Xeon).", "DD-RSH-CAM band edges of the host in our DFT code (4 atoms): 5 s on 16 vCPUs (AMD EPYC).", "DD-RSH-CAM relaxation of the host's own cell in our DFT code (4 atoms): 28 s on 8 vCPUs (Intel Xeon).", "DD-RSH-CAM band edges of the host in our DFT code (4 atoms): 12 s on 8 vCPUs (Intel Xeon).", "HSE06 single point of a reference in our DFT code, 2 runs (1 to 2 atoms): 15 to 18 s each on 8 vCPUs (AMD EPYC).", "r²SCAN single point, with a search for lower states, in our DFT code, 5 runs (48 atoms): 40 to 128 s each on 8 vCPUs (AMD EPYC, Intel Xeon).", "r²SCAN single point of a reference in our DFT code, 2 runs (1 to 2 atoms): 4 to 6 s each on 8 vCPUs (AMD EPYC, Intel Xeon).", "G₀W₀ of the host in our DFT code (4 atoms): 7 s on 16 vCPUs (AMD EPYC).", "G₀W₀ of a doped supercell in our DFT code, 2 runs (48 atoms): 61 to 62 s each on 16 vCPUs (Intel Xeon)."]}